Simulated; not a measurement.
{"formula": "AgMnCl5", "space_group": "Cc", "property": "altermagnetism and spin splitting", "method": {"name": "r²SCAN+U+rVV10 (U = 1.7 eV on Mn)", "program": "dft", "known_error": "Its classing of a given order agreed with a second analysis for all 137 antiferromagnets in our tests, and r²SCAN overstated the largest splitting by 40% in the one metal that we set against photoemission (Yang et al., arXiv:2405.12575)."}, "notes": ["An element's sites are numbered as they come in the structure.", "The remaining notes are on the crystal's structure and ground state.", "r²SCAN+U+rVV10 can choose the wrong magnetic order, or give one to a crystal that really has none."], "caution": "The crystal's structure or ground state is in some doubt; see the notes after the results.", "values": {"is_altermagnet": true, "largest_spin_moment_within_a_sphere_μB": 3.72, "wave_type": "d", "mean_splitting_in_the_top_1_eV_of_filled_states_eV": 0.021, "mean_splitting_in_the_bottom_1_eV_of_empty_states_eV": 0.029, "largest_splitting_in_those_filled_states_eV": 0.159, "is_clearly_below_other_sorts_of_order": true, "best_other_order_less_best_altermagnet_meV_per_magnetic_atom": 2.4}, "structure": {"cell": {"a": 9.43, "b": 7.898, "c": 9.382, "beta": 110.25}, "sites": [["Ag", "4a", 0, 0.0393, 0], ["Mn", "4a", 0.2267, 0.2484, 0.7617], ["Cl", "4a", 0.088, 0.3094, 0.9148], ["Cl", "4a", 0.1793, 0.0392, 0.2657], ["Cl", "4a", 0.2819, 0.4663, 0.263], ["Cl", "4a", 0.368, 0.1915, 0.6192], ["Cl", "4a", 0.4755, 0.2319, 0.0233]], "relaxed_in": "r²SCAN+U+rVV10 (U = 1.7 eV on Mn)", "starting_structure": "a calculated one from the Alexandria database"}, "ground_state": {"method": "r²SCAN+U+rVV10", "program": "dft", "energy_above_hull_meV_per_atom": 37, "magnetic_order": "antiferromagnetic"}, "notes_on_the_results": {"notes": ["In the calculated order, spins are opposed in all of the Mn–Mn pairs at 5.38 Å and in all at 6.12 Å. The real crystal's pattern can be another.", "It is an altermagnet, of d-wave type. No translation or inversion takes one spin's atoms to the other's, but a glide reflection does. So the two spins' bands are split, with a sign that changes across two surfaces through Γ. Of the orders that were searched, the best that isn't an altermagnet lies 2.4 meV per Mn higher. That compares the best order of each sort on the structure and k-points of the search's rougher runs, and so leaves out what each gains by relaxing. An order that alternates from cell to cell is no altermagnet. For each of the 5 distinct ways to double the cell, the one that is most like this order was also run, with no atom moved from this order's own relaxed structure. The lowest of those, which alternates across the (1 1 −1) planes, lies 6.5 meV per Mn higher. The energy that is given for the best other order counts the lowest of the doubled cells too.", "The splittings leave out spin–orbit coupling, and are between each band and the same band of the other spin at its k-point. A mean splitting is over a mesh of 251 k-points that is skewed to keep off the planes where symmetry allows no splitting. The largest splitting found in the top 1 eV of the filled states is 0.16 eV, between −0.69 and −0.53 eV from the valence top, at the zone-boundary point k = (0.5, 0.5, 0). Bands are paired in order of energy, which understates a splitting where they cross. Here k is in the reciprocal axes of the conventional cell.", "Its class and wave type belong to the distorted crystal, and can be others in space group C2/c, with which the relaxation began.", "The remaining notes are on the crystal's structure and ground state.", "The crystal's relaxation moved far from the starting structure.", "The crystal's relaxation began in space group C2/c with 14 atoms in the primitive cell, and didn't keep that symmetry.", "The crystal has moments on Ag, which has no U, and in our tests on such compounds the gap in r²SCAN+U+rVV10 was typically a third of HSE06's."]}, "run_times": {"this_property": ["r²SCAN+U+rVV10 single point with band energies (14 atoms, 128 k-points, bands at 125 k-points, spin-polarised): 1.7 min on 16 vCPUs (Intel Xeon).", "r²SCAN+U+rVV10 single point, 6 runs (spin-polarised): from 24 s to 46 s (both of those: 28 atoms, 36 k-points) on 16 vCPUs (Intel Xeon), summing to 3.7 min.", "Together these used 87 vCPU-minutes."]}}